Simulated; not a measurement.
{"material": "amorphous Sn₃₉Zn₃₁Ge₃₀ oxide", "family": "amorphous oxide semiconductors", "design": {"base": "Zn", "second": "Sn", "second_percent": 39, "third": "Ge", "third_percent": 30, "fourth": null, "fourth_percent": 0}, "nominal_atomic_percent": {"Ge": 11.15, "O": 62.83, "Sn": 14.5, "Zn": 11.52}, "method": "One cell of this glass, which learned potentials quenched from the melt and DFT then relaxed. One cell's values scatter about the glass's. Springs kept the hot anions from pairing. So fast a quench leaves more disorder than a real glass has, and the composition may really crystallise or unmix. VASP then calculated the cells in r²SCAN+rVV10 at one k-point, without spin. A cell counts as relaxed if no force is over 0.15 eV/Å. A learned potential proposes how the ions follow a strain or a field, and directions in which it slides are pinned. That can leave one cell's modulus a fifth too high. The moduli are Voigt's averages, an upper bound. Neighbours are counted within 1.32 times the cation's usual distance to its three nearest anions, and their means are over the cations. The mean bond length averages each kind of bond's median. The formation energy is from the elements' crystals and molecules, whose runs had their own cutoff and k-meshes, with no correction. The electrons' responses are plain r²SCAN's. ε∞ is from our DFT code, by perturbation theory on a 3×3×3 mesh, with the cells as VASP had relaxed them. The ions' part of κ is VASP's, with Born charges from a finite field at one k-point. The spectrum is VASP's, of independent electrons on a 3×3×3 mesh, with the empty bands raised by HSE06's shift. Tauc's line is fitted where α is 30,000 to 200,000 per cm, and no gap is given where it ends well below the cells' lowest transitions. The index is at 633 nm, from our DFT code's ε∞, with that spectrum's dispersion.", "check_against_measurements": {"summary": "Against measurements on dense films and bulk glasses of oxides and oxynitrides, this method's mean error, and its root-mean-square error in a change, were: density 1% low and 5% (45 cases); Young's modulus 18% low and 21% (29 cases); index 1% high and 3% (34 cases); dielectric constant κ 3% low and 37% (76 cases); Tauc gap 13% low and 23% (31 cases, and 1 with no value). Over amorphous materials of all sorts, they were 1% high and 2% for 50 bond lengths, and 1% high and 13% for 53 coordination numbers. No formation energy or thermal conductivity was compared. Those cases had ε∞ from VASP's finite field at one k-point, so the index and κ with our DFT code's ε∞ haven't been compared with measurements.", "properties": {"density": {"bar": "met", "least_change_taken_as_resolved": "12%"}, "Young's modulus": {"bar": "missed, with an error in a change of 21% (23% among films), against a bar of 11% and 64% for predicting no change", "least_change_taken_as_resolved": "26%"}, "refractive index": {"bar": "missed, with an error in a change of 4.1% among films, against a bar of 3.5% and 19% for predicting no change", "least_change_taken_as_resolved": "7%"}, "dielectric constant κ": {"bar": "missed, with an error in a change of 37% (45% among films), against a bar of 15% and 90% for predicting no change", "least_change_taken_as_resolved": "57%"}, "mean bond length": {"bar": "missed, with an error in a change of 2.7% among films, against a bar of 2% and 22% for predicting no change", "least_change_taken_as_resolved": "4%"}, "mean coordination number": {"bar": "missed, with an error in a change of 13% (15% among films), against a bar of 10% and 69% for predicting no change", "least_change_taken_as_resolved": "17%"}}}, "atoms_in_the_cell": {"Ge": 11, "O": 61, "Sn": 14, "Zn": 11}, "density_g_per_cm3": 5.688, "youngs_modulus_gpa": 105.409, "mean_coordination": 5.056, "mean_bond_length_angstrom": 1.986, "formation_energy_ev_per_atom": -1.689, "static_dielectric_constant": 11.861, "refractive_index": 2.011, "bulk_modulus_gpa": 94.597, "shear_modulus_gpa": 40.101, "electronic_dielectric_constant": 3.882, "hse06_gap_between_levels_at_gamma_ev": 2.545, "failures": [], "structure_from_the_learned_potential": {"cubic_cell_side_angstrom": 10.716, "positions_angstrom": {"Ge": [[3.371, 6.6, 3.071], [9.673, 8.143, 9.789], [7.07, 4.974, 7.994], [6.266, 2.054, 4.047], [2.146, 4.043, 7.822], [8.953, 10.561, 8.684], [4.584, 8.675, 4.764], [3.419, 1.153, 8.659], [3.682, 0.181, 0.848], [8.208, 3.909, 2.47], [6.648, 0.281, 1.511]], "O": [[6.055, 7.577, 0.917], [2.263, 5.935, 4.262], [6.542, 3.293, 8.121], [10.612, 0.375, 2.275], [5.35, 5.039, 10.626], [5.347, 10.25, 0.608], [8.194, 5.41, 6.713], [7.633, 1.336, 0.409], [5.475, 9.573, 8.327], [4.717, 1.495, 7.484], [0.836, 5.149, 10.673], [8.786, 2.488, 3.79], [10.091, 6.884, 8.464], [2.826, 9.38, 0.71], [3.754, 1.471, 10.344], [6.825, 3.165, 5.477], [5.609, 1.009, 2.707], [8.574, 8.816, 8.512], [6.442, 6.513, 8.74], [10.224, 7.765, 5.639], [4.942, 5.864, 3.106], [9.472, 3.241, 1.369], [2.828, 3.77, 6.187], [0.709, 8.116, 10.272], [3.467, 3.885, 8.962], [2.877, 0.603, 2.341], [7.518, 5.33, 1.644], [0.503, 8.047, 2.694], [4.581, 2.451, 4.627], [2.025, 2.07, 8.001], [7.574, 0.687, 8.016], [8.184, 4.751, 9.49], [1.312, 0.246, 4.943], [8.501, 5.047, 3.837], [7.418, 8.903, 6.11], [4.295, 7.526, 6.122], [0.37, 3.945, 8.062], [5.253, 5.127, 7.12], [9.431, 1.703, 9.259], [10.04, 2.326, 6.02], [6.536, 3.296, 2.71], [10.572, 5.053, 5.287], [10.443, 10.635, 7.602], [7.949, 10.202, 2.309], [2.329, 5.851, 7.748], [6.852, 0.556, 4.982], [9.519, 10.352, 4.851], [3.659, 7.509, 9.24], [4.426, 10.068, 5.823], [8.385, 7.615, 3.538], [8.957, 7.168, 0.297], [9.576, 10.108, 10.315], [0.228, 5.417, 2.442], [1.066, 2.763, 3.471], [3.025, 3.753, 2.033], [3.294, 8.319, 3.623], [2.862, 6.682, 1.391], [2.705, 10.308, 8.51], [0.838, 2.122, 0.24], [5.972, 8.635, 3.744], [1.837, 8.394, 6.892]], "Sn": [[9.789, 1.25, 0.667], [8.829, 3.9, 5.437], [0.393, 9.527, 5.924], [0.857, 6.839, 1.119], [7.135, 6.215, 10.667], [3.778, 8.882, 7.651], [10.455, 1.29, 4.079], [4.942, 3.257, 6.474], [4.396, 5.664, 8.959], [10.066, 6.582, 3.929], [0.069, 1.953, 7.817], [1.047, 3.68, 1.463], [7.832, 9.453, 4.182], [6.273, 10.485, 6.789]], "Zn": [[10.083, 5.09, 9.365], [4.304, 8.12, 0.409], [1.504, 9.789, 2.318], [7.355, 2.253, 9.425], [8.68, 7.483, 6.92], [1.497, 4.187, 4.72], [3.15, 2.216, 3.296], [2.522, 6.647, 5.986], [1.321, 7.294, 8.557], [4.874, 4.406, 1.696], [6.656, 6.93, 2.741]]}}, "structure_relaxed_by_dft": {"cubic_cell_side_angstrom": 10.665, "positions_angstrom": {"Ge": [[3.346, 6.566, 3.052], [9.625, 8.132, 9.734], [7.025, 4.969, 7.947], [6.242, 2.049, 4.015], [2.133, 4.005, 7.779], [8.887, 10.521, 8.629], [4.549, 8.665, 4.734], [3.419, 1.158, 8.647], [3.634, 0.175, 0.866], [8.179, 3.884, 2.438], [6.611, 0.268, 1.475]], "O": [[6.044, 7.567, 0.927], [2.232, 5.9, 4.239], [6.471, 3.292, 8.09], [10.566, 0.343, 2.26], [5.325, 5.031, 10.573], [5.304, 10.199, 0.566], [8.158, 5.386, 6.673], [7.606, 1.342, 0.404], [5.464, 9.516, 8.304], [4.706, 1.474, 7.447], [0.867, 5.139, 10.597], [8.72, 2.46, 3.75], [10.029, 6.857, 8.422], [2.797, 9.311, 0.767], [3.719, 1.497, 10.337], [6.807, 3.16, 5.452], [5.585, 1.0, 2.681], [8.492, 8.783, 8.463], [6.426, 6.517, 8.691], [10.146, 7.71, 5.622], [4.926, 5.843, 3.117], [9.452, 3.217, 1.343], [2.821, 3.76, 6.14], [0.716, 8.097, 10.219], [3.489, 3.824, 8.887], [2.886, 0.609, 2.382], [7.492, 5.307, 1.621], [0.503, 7.985, 2.741], [4.565, 2.448, 4.611], [2.028, 2.037, 7.915], [7.535, 0.726, 7.947], [8.134, 4.702, 9.447], [1.328, 0.084, 4.745], [8.456, 5.023, 3.815], [7.335, 8.852, 6.068], [4.297, 7.499, 6.089], [0.357, 3.918, 8.033], [5.219, 5.134, 7.063], [9.386, 1.699, 9.215], [10.028, 2.295, 5.971], [6.489, 3.295, 2.676], [10.524, 5.017, 5.269], [10.408, 10.568, 7.56], [7.926, 10.161, 2.283], [2.335, 5.812, 7.73], [6.81, 0.56, 4.954], [9.448, 10.318, 4.865], [3.637, 7.48, 9.21], [4.363, 10.048, 5.806], [8.341, 7.58, 3.522], [8.933, 7.136, 0.303], [9.52, 10.052, 10.259], [0.207, 5.38, 2.407], [1.058, 2.732, 3.446], [3.018, 3.763, 2.018], [3.234, 8.297, 3.612], [2.849, 6.647, 1.372], [2.7, 10.255, 8.529], [0.857, 2.092, 0.214], [5.915, 8.637, 3.68], [1.83, 8.347, 6.861]], "Sn": [[9.758, 1.221, 0.666], [8.791, 3.87, 5.406], [0.379, 9.453, 5.89], [0.847, 6.832, 1.115], [7.107, 6.211, 10.612], [3.758, 8.843, 7.633], [10.396, 1.264, 4.036], [4.924, 3.243, 6.457], [4.364, 5.638, 8.913], [10.022, 6.541, 3.91], [0.074, 1.933, 7.789], [1.051, 3.665, 1.428], [7.781, 9.414, 4.152], [6.224, 10.453, 6.758]], "Zn": [[10.028, 5.071, 9.33], [4.297, 8.103, 0.419], [1.58, 9.729, 2.558], [7.347, 2.31, 9.405], [8.589, 7.441, 6.883], [1.488, 4.146, 4.696], [3.143, 2.236, 3.292], [2.544, 6.59, 5.96], [1.316, 7.251, 8.524], [4.893, 4.368, 1.7], [6.63, 6.886, 2.753]]}}, "run_times": ["r²SCAN response to a field in our DFT code, 4 runs (97 to 102 atoms): 27 to 30 s each on one H100."]}